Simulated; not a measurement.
{"formula": "MgHfRh2", "space_group": "P4/mmm", "property": "optical response and colour of a metal", "method": {"name": "r²SCAN", "program": "dft", "known_error": "In our tests on 21 metals, its reflectance near 633 nm missed the measured one by 4 percentage points in the median, but by 19 to 28 in copper, TiN and AuAl₂, and in an earlier test by 38 in VN."}, "notes": ["The spectrum is that of independent particles, without local fields or spin–orbit coupling. The free electrons' damping isn't calculated, but taken as 0.1 eV. The transitions between bands are smeared by 0.1 eV, and their lifetimes, which would smooth peaks and dips, are left out.", "A reflectance is a flat surface's at normal incidence, and the colour is that of its mirror reflection in daylight. They and ε are means over polarisations. The film is free-standing and has that mean ε, and the sunlight is AM1.5G. The sphere is far smaller than the wavelength, and a value for a range is a mean over photon energy. The dip is the lowest clear local minimum from 390 to 750 nm, and its place is only rough.", "The lowest plasmon is taken as the first energy at which ε₁ rises through zero with an ε₂ under 2, or under 5 if that zero is sharp. The strongest peak of energy loss can lie far higher. Over 8 eV ε₁ often grazes zero, so the plasmon can be many eV wide, and another zero could have counted. Its energy hasn't been tested against measurement."], "values": {"unscreened_plasma_energy_of_free_electrons_eV": 2.97, "least_unscreened_plasma_energy_over_polarisations_eV": 2.63, "polarisation_of_plasmon_and_onset": "across c", "lowest_plasmon_eV": 13.31, "interband_onset_eV": null, "reflectance_percent": {"450 nm": 39, "550 nm": 50, "633 nm": 58, "650 nm": 59}, "permittivity_at_633_nm": {"ε1": -5.3, "ε2": 16}, "dip_in_reflectance": {"wavelength_nm": 400, "reflectance_percent": 36}, "interband_ε2": {"0.5 eV": 53, "0.75 eV": 61, "1 eV": 46, "1.25 eV": 34, "1.5 eV": 29, "2 eV": 15, "3 eV": 9.2, "5 eV": 13}, "plasmonic_quality_−ε1/ε2_at_633_nm": 0.33, "colour_CIELAB": {"L*": 76, "a*": 3, "b*": 12, "C*": 12}, "sunlight_absorbed_by_an_opaque_piece_percent": 43, "daylight_through_a_10_nm_film_percent": 33, "width_of_hyperbolic_range_eV": 0.0, "absorption_of_a_small_sphere_in_water_um2_per_um3": {"400 to 700 nm": 20, "700 to 1350 nm": 4.7}, "mean_interband_ε2_from_800_to_2500_nm": 45}, "structure": {"cell": {"a": 3.209, "c": 6.232}, "sites": [["Mg", "1a", 0, 0, 0], ["Hf", "1b", 0, 0, 0.5], ["Rh", "2h", 0.5, 0.5, 0.2527]], "relaxed_in": "r²SCAN", "starting_structure": "a calculated one from the Open Quantum Materials Database"}, "ground_state": {"method": "r²SCAN", "program": "dft", "energy_above_hull_meV_per_atom": 15, "magnetic_order": "none"}, "notes_on_the_results": {"notes": ["The free electrons' plasma energy is 2.97 eV (3.1 across c and 2.6 along c). The plasmon is given for light polarised across c, where the crystal conducts best. That polarisation's ε₁ first rises through zero at 2.40 eV, but with an ε₂ of 11 that is too damped to count as a plasmon. The lowest zero that is sharp, or has little loss, is the plasmon at 13.31 eV.", "Up to 8 eV, the mean ε₂ of the transitions between bands has a local peak of 14 at 4.8 eV. For light polarised across c, the ε₂ of the transitions between bands is already over 1 at 0.3 eV, the lowest energy that is looked at, so no onset is given. A clear window, in which it stays under 1 just above the plasmon, is looked for only where the plasmon lies under 5 eV.", "At 633 nm, depending on the polarisation, it reflects 56% across c and 60% along c, a contrast of 4 points.", "The absorption of a small sphere of it in water has no strong, clear peak between 0.5 and 5 eV. The sphere's plasmon needs ε₁ near −3.5 and a small ε₂.", "From 4.81 eV to 5.63 eV, ε₁ is negative for one polarisation and positive for another, and that is the widest of several such stretches. But to count as hyperbolic it has to be larger in size than ε₂ in both, and no such range is 0.05 eV wide. Within that stretch it comes nearest at 5.11 eV, where ε is −3.3 + 12i across c and 3.6 + 13i along c.", "The remaining notes are on the crystal's structure and ground state.", "The crystal lies 15 meV per atom above another structure of this formula, one from the Materials Project in space group Fm-3m."]}, "run_times": {"this_property": ["r²SCAN single point with independent-particle optics (4 atoms, 968 k-points, 484-point k-mesh for the optics, 71 bands, k·p interpolation between the k-points): 39 s on 4 vCPUs (AMD EPYC)."]}}